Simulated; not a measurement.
{"formula": "La2Sc3Ge4", "space_group": "P2_1/c", "property": "relaxed structure and formation energy", "method": {"name": "r²SCAN", "program": "dft", "known_error": "On alloys and other crystals with few anions or none in our tests, it missed measured formation enthalpies by 0.05 eV per atom and volumes by 1.5% on average. Its competing phases and elements may have used any of our builds. Put on one zero, their energies agreed within 0.13 meV per atom in nine of ten, but about one magnetic run in fifty ended in another state."}, "notes": ["A learned potential took the relaxation's first steps, and DFT finished it. No distortion of lower symmetry was looked for, except any that an order of spins or orbitals brings, so the crystal may be unstable against one.", "The hull is built from a list of measured and predicted phases of these elements, in the same method. Most of those were relaxed by a learned potential and then loosely by DFT, which in a few left the potential's cell as it was.", "In our tests the cohesive energies of 22 transition metals missed by 0.4 eV per atom on average, and a compound carries its elements' errors in proportion.", "The states at the Fermi level are averaged over about 0.1 eV.", "A label such as Sc1 counts that element's sites, in the structure's order.", "The formation energy is relative to double hcp La, hcp Sc (ferromagnetic in r²SCAN, unlike the real metal; the moments lower that metal by about 40 meV per Sc atom) and diamond Ge."], "values": {"formation_energy_eV_per_atom": -0.975, "energy_above_hull_meV_per_atom": 0, "cohesive_energy_eV_per_atom": 4.92, "band_gap_eV": 0.0, "states_at_fermi_level_per_eV_per_atom": 0.61, "unenhanced_sommerfeld_coefficient_mJ_per_K2_per_mol_of_atoms": 1.43, "density_g_per_cm3": 5.65, "volume_Å3_per_atom": 22.96, "magnetic_order": "none", "dimensions_of_bonding": 3, "is_polar": false, "nearest_neighbours_Å": {"Sc–Ge": 2.76, "La–Ge": 3.0}, "neighbours": {"La": "7 Ge at 3.00 to 3.34 Å, 4 Sc at 3.56 to 3.66 Å and 3 La (1 at 3.84 and 2 at 3.92 Å)", "Sc1": "6 Ge (2 at 2.89, 2 at 2.98 and 2 at 2.99 Å), 4 Sc (2 at 3.32 and 2 at 3.36 Å) and 4 La (2 at 3.56 and 2 at 3.58 Å)", "Sc2": "6 Ge at 2.76 to 2.94 Å, 2 Sc at 3.32 and 3.36 Å and 2 La at 3.63 and 3.66 Å", "Ge1": "5 Sc at 2.76 to 2.99 Å, 1 Ge at 2.96 Å and 3 La (1 at 3.00, 1 at 3.22 and 1 at 3.26 Å)", "Ge2": "4 Sc at 2.83 to 2.98 Å, 1 Ge at 2.89 Å and 4 La at 3.10 to 3.34 Å"}, "lowest_mixture_of_other_formulas": [{"formula": "Sc5Ge4", "space_group": "Pnma", "share_of_atoms": 0.6, "formation_energy_eV_per_atom": -0.927, "structure_is_from": "the Materials Project"}, {"formula": "La4Ge3", "space_group": "I-43d", "share_of_atoms": 0.311, "formation_energy_eV_per_atom": -0.974, "structure_is_by_analogy": true}, {"formula": "LaGe", "space_group": "Cmcm", "share_of_atoms": 0.089, "formation_energy_eV_per_atom": -0.942, "structure_is_from": "the Materials Project"}], "energy_above_that_mixture_meV_per_atom": -32}, "structure": {"cell": {"a": 7.633, "b": 7.69, "c": 7.478, "beta": 109.67}, "sites": [["La", "4e", 0.3073, 0.1733, 0.4345], ["Sc", "2a", 0, 0, 0], ["Sc", "4e", 0.2451, 0.6641, 0.2478], ["Ge", "4e", 0.0006, 0.1358, 0.6405], ["Ge", "4e", 0.4122, 0.545, 0.6377]], "relaxed_in": "r²SCAN", "before_relaxation": {"source": "a calculated one from the Alexandria database", "space_group": "P2_1/c", "cell": {"a": 7.629, "b": 7.691, "c": 7.458, "beta": 109.12}, "sites": [["La", "4e", 0.3075, 0.1714, 0.433], ["Sc", "2a", 0, 0, 0], ["Sc", "4e", 0.2463, 0.6675, 0.2473], ["Ge", "4e", 0.0017, 0.1338, 0.6391], ["Ge", "4e", 0.4149, 0.543, 0.6346]]}}, "notes_on_the_results": {"notes": ["Another structure of this formula, one built by analogy with a form of Gd₂Sc₃Ge₄, in space group Pnma, lies 3 meV per atom below the crystal, which counts as a tie, and has nearly the same volume.", "No lower state came from starting with parallel or opposed spins."]}, "run_times": {"relaxation_and_ground_state": ["The learned potential PET-MAD, first guess at the structure, which DFT may not use (18 atoms): 15 s on 4 vCPUs (AMD EPYC).", "r²SCAN single point (18 atoms, 3×3×3 k-mesh, spin-polarised): 37 s on 4 vCPUs (AMD EPYC).", "r²SCAN single point, 12 runs: from 13 s (18 atoms, 96 k-points, light settings) to 45 s (18 atoms, 90 k-points, spin-polarised, light settings) on 16 vCPUs, summing to 5.9 min.", "r²SCAN relaxation (18 atoms, 90 k-points, 6 steps): 16 s on 16 vCPUs (AMD EPYC).", "r²SCAN single point with band energies (18 atoms, 120 k-points, bands at 201 k-points): 36 s on 16 vCPUs (AMD EPYC).", "Together these used 1.9 vCPU-hours."]}}